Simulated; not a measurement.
{"material": "amorphous Ca₀.₅Si₀.₅O₀.₉₁N₀.₃₉ on GaN", "family": "amorphous insulators on GaN and silicon carbide", "design": {"channel": "GaN", "host": "Si", "guest": "Ca", "share": 0.5, "nitrogen": 0.3}, "what": "one cell of amorphous Ca₀.₅Si₀.₅O₀.₉₁N₀.₃₉", "formula": "Ca26N20O48Si26", "method": "Quenched from the melt with the learned potential PET-MAD, which also gave the vibrations, and relaxed with its cell in r²SCAN (our DFT code). The gap with vibrations is from one snapshot, so its difference from the gap at rest is noisy. A gap is at Γ. It passes over one filled level for every 20 anions, and up to as many empty ones that are spread over fewer than ten atoms. The optical permittivity is from r²SCAN in VASP.", "check_against_measurements": {"summary": "Barriers for holes were compared with 18 photoemission values from three groups, mostly of simple oxides on GaN. A change of insulator within one group's values was 0.63 eV off, against 1.03 eV for predicting no change, but among the metal oxides alone it was hardly better than predicting no change. Barriers for electrons failed the same check (1.6 eV off, no better than no change), and oxynitrides, the interface's own dipole and the other properties are unchecked.", "properties": {"barrier for holes": {"bar": "missed, with an error in a change of 0.63 eV, where 0.5 was allowed and predicting no change gives 1.03", "least_change_taken_as_resolved": "0.65 eV"}}, "failed": {"barrier for electrons": "an error in a change of 1.63 eV, against a bar of 0.50 and 1.60 for predicting no change"}}, "known_limit": "Against 12 measured cases on GaN and SiC, ten of this method's conduction edges were within about 0.8 eV, as often high as low. MgO's was about 3 eV too low, and that of an oxide of Al and Ti 1.5 eV too high. So a change in the barrier for electrons between insulators was no better than predicting none.", "caveats": ["By our own rule, a cell is partly crystallised if its cations' strongest Bragg peak is over half a perfect crystal's. Glassy ones have 0.15 to 0.4 of it, and some lie between.", "The hybrid's gaps of these glasses can miss those of real films by about 2 eV either way. Silica's is 9.9 eV against a measured 8.9 (Afanas'ev and Stesmans, 2000), and MgO's barriers on GaN are 2.3 eV for holes and 0.1 for electrons, against a measured 1.2 and 2.8 (Supardan and colleagues, 2019)."], "quench_ps": 13.8, "partly_crystallised": false, "density_g_cm3": 2.762, "optical_permittivity_zz": 3.052, "gap_ev": {"r2scan": 3.29, "hse06": 4.16, "dielectric_dependent_pbe0": 5.528, "dielectric_dependent_pbe0_with_vibrations": 5.483}, "cations": {"Ca": {"anions_around": 5.846, "median_bond_angstrom": 2.432}, "Si": {"anions_around": 3.962, "median_bond_angstrom": 1.676}}, "largest_force_left_ev_angstrom": 0.057, "structure_from_learned_potential": {"lattice_angstrom": [[11.967, 0.0, 0.0], [0.0, 11.967, 0.0], [0.0, 0.0, 11.967]], "sites_fractional": [["Si", 0.7227, 0.1897, 0.8914], ["Ca", 0.7905, 0.3838, 0.2196], ["Si", 0.7453, 0.9316, 0.312], ["Ca", 0.0521, 0.9623, 0.7343], ["Si", 0.4654, 0.093, 0.6437], ["O", 0.2185, 0.8114, 0.5891], ["O", 0.0997, 0.1212, 0.6326], ["O", 0.9364, 0.0435, 0.8434], ["O", 0.2802, 0.5974, 0.4401], ["Si", 0.3605, 0.9669, 0.0895], ["N", 0.0788, 0.0083, 0.4381], ["Ca", 0.6358, 0.6599, 0.3808], ["O", 0.3148, 0.0961, 0.1174], ["N", 0.454, 0.7298, 0.3296], ["Si", 0.0328, 0.1192, 0.5127], ["Ca", 0.2311, 0.7548, 0.9592], ["O", 0.2459, 0.6153, 0.7103], ["Ca", 0.3833, 0.738, 0.5111], ["N", 0.4135, 0.4599, 0.239], ["Si", 0.1312, 0.8551, 0.1678], ["N", 0.5702, 0.1699, 0.1571], ["N", 0.5965, 0.2433, 0.9155], ["N", 0.7495, 0.6057, 0.5807], ["Si", 0.7697, 0.4829, 0.6569], ["O", 0.7431, 0.0665, 0.2763], ["N", 0.9992, 0.9034, 0.162], ["Si", 0.6174, 0.6186, 0.6361], ["O", 0.3238, 0.3219, 0.3877], ["Si", 0.4917, 0.8537, 0.2919], ["N", 0.4313, 0.9604, 0.972], ["O", 0.1528, 0.8066, 0.7988], ["O", 0.4972, 0.5633, 0.0551], ["Si", 0.3054, 0.4894, 0.7484], ["O", 0.831, 0.2777, 0.8911], ["O", 0.6004, 0.3824, 0.1009], ["O", 0.5718, 0.1104, 0.3878], ["N", 0.891, 0.114, 0.5275], ["O", 0.8521, 0.7164, 0.1026], ["Ca", 0.8945, 0.233, 0.7065], ["Si", 0.2977, 0.3831, 0.2687], ["O", 0.0669, 0.6434, 0.3722], ["Si", 0.3914, 0.5771, 0.9637], ["Si", 0.645, 0.1641, 0.2747], ["Ca", 0.4045, 0.1558, 0.286], ["Ca", 0.2656, 0.0003, 0.5637], ["Si", 0.1748, 0.0155, 0.3369], ["Ca", 0.9931, 0.6202, 0.1904], ["Ca", 0.2336, 0.2719, 0.6263], ["Si", 0.8824, 0.8531, 0.1104], ["O", 0.9098, 0.2263, 0.1767], ["O", 0.0703, 0.2338, 0.4371], ["O", 0.2743, 0.566, 0.0303], ["O", 0.5479, 0.0241, 0.7456], ["Ca", 0.8672, 0.4699, 0.9323], ["O", 0.9392, 0.3983, 0.3695], ["N", 0.6972, 0.0016, 0.5653], ["Ca", 0.028, 0.8122, 0.4625], ["Ca", 0.5257, 0.3434, 0.7477], ["O", 0.1944, 0.4114, 0.7784], ["O", 0.6361, 0.5018, 0.7209], ["O", 0.1196, 0.4539, 0.4879], ["N", 0.3421, 0.128, 0.6986], ["Ca", 0.056, 0.5019, 0.6747], ["Ca", 0.9384, 0.0828, 0.2871], ["O", 0.1323, 0.1913, 0.0181], ["Ca", 0.3169, 0.6376, 0.2202], ["Ca", 0.5169, 0.8464, 0.8493], ["N", 0.7945, 0.6388, 0.8881], ["O", 0.7665, 0.8854, 0.1846], ["O", 0.9136, 0.8959, 0.6143], ["O", 0.3635, 0.4252, 0.6421], ["Si", 0.8421, 0.9775, 0.5276], ["O", 0.5253, 0.6064, 0.5367], ["Si", 0.8248, 0.9808, 0.8916], ["O", 0.4129, 0.2774, 0.0159], ["Ca", 0.6122, 0.9782, 0.0728], ["Ca", 0.4214, 0.4619, 0.4631], ["N", 0.8572, 0.8662, 0.9688], ["Si", 0.7786, 0.7418, 0.9764], ["Si", 0.0168, 0.3581, 0.4694], ["O", 0.7464, 0.9314, 0.7835], ["O", 0.6917, 0.2761, 0.3308], ["Ca", 0.4069, 0.1255, 0.8889], ["O", 0.6479, 0.782, 0.9848], ["Ca", 0.8539, 0.7206, 0.7127], ["Ca", 0.2581, 0.3698, 0.984], ["O", 0.8792, 0.4932, 0.7368], ["Ca", 0.7036, 0.2205, 0.5106], ["N", 0.6143, 0.8945, 0.3651], ["Ca", 0.9428, 0.1644, 0.009], ["O", 0.5855, 0.717, 0.7211], ["O", 0.9379, 0.4665, 0.1087], ["N", 0.463, 0.9833, 0.545], ["O", 0.6331, 0.5366, 0.2437], ["Si", 0.2015, 0.1705, 0.1313], ["O", 0.7286, 0.1463, 0.7508], ["O", 0.1825, 0.8839, 0.2922], ["Si", 0.5333, 0.4845, 0.1679], ["O", 0.2323, 0.9033, 0.0823], ["O", 0.4074, 0.7037, 0.918], ["O", 0.132, 0.0959, 0.2296], ["N", 0.3999, 0.4869, 0.8543], ["Si", 0.1606, 0.5521, 0.4005], ["O", 0.757, 0.3562, 0.6167], ["N", 0.7538, 0.0743, 0.9677], ["Ca", 0.0414, 0.3471, 0.2108], ["O", 0.5415, 0.2023, 0.6122], ["O", 0.9926, 0.3438, 0.6001], ["Ca", 0.6053, 0.6095, 0.8862], ["O", 0.2911, 0.0552, 0.3857], ["Si", 0.6795, 0.0249, 0.7075], ["O", 0.144, 0.723, 0.1399], ["Si", 0.1673, 0.7311, 0.6874], ["O", 0.1897, 0.4831, 0.2819], ["Si", 0.5804, 0.9937, 0.471], ["Si", 0.5444, 0.2644, 0.0488], ["N", 0.8473, 0.9085, 0.4019], ["O", 0.044, 0.6886, 0.6469], ["N", 0.2346, 0.2975, 0.1786], ["N", 0.4458, 0.9421, 0.2007]]}, "structure_after_r2scan": {"lattice_angstrom": [[12.034, 0.198, -0.255], [0.198, 12.16, 0.447], [-0.255, 0.447, 11.612]], "sites_fractional": [["Si", 0.7231, 0.1936, 0.8923], ["Ca", 0.7956, 0.3874, 0.2193], ["Si", 0.7387, 0.922, 0.325], ["Ca", 0.0492, 0.9583, 0.7486], ["Si", 0.4649, 0.1101, 0.6381], ["O", 0.2169, 0.8126, 0.5711], ["O", 0.1041, 0.1074, 0.6347], ["O", 0.9384, 0.0432, 0.8593], ["O", 0.2882, 0.5796, 0.4243], ["Si", 0.3479, 0.9685, 0.0878], ["N", 0.0702, 0.0153, 0.4298], ["Ca", 0.6371, 0.6438, 0.3803], ["O", 0.3059, 0.1005, 0.0941], ["N", 0.4584, 0.7282, 0.3298], ["Si", 0.0317, 0.1173, 0.5127], ["Ca", 0.2533, 0.7783, 0.9597], ["O", 0.2578, 0.6212, 0.688], ["Ca", 0.3723, 0.7116, 0.5129], ["N", 0.4134, 0.44, 0.244], ["Si", 0.1345, 0.8485, 0.1802], ["N", 0.562, 0.1691, 0.1491], ["N", 0.5965, 0.2468, 0.9097], ["N", 0.7415, 0.6119, 0.573], ["Si", 0.7718, 0.4869, 0.652], ["O", 0.7301, 0.0486, 0.256], ["N", 0.9959, 0.8705, 0.1961], ["Si", 0.6153, 0.618, 0.6366], ["O", 0.3121, 0.3218, 0.4085], ["Si", 0.4891, 0.8555, 0.3017], ["N", 0.4127, 0.9497, 0.9678], ["O", 0.1622, 0.8015, 0.7896], ["O", 0.4908, 0.5674, 0.0649], ["Si", 0.3091, 0.4951, 0.7446], ["O", 0.8282, 0.2791, 0.889], ["O", 0.5924, 0.3813, 0.093], ["O", 0.5766, 0.113, 0.3833], ["N", 0.8913, 0.1152, 0.5307], ["O", 0.8496, 0.7008, 0.1178], ["Ca", 0.8999, 0.2285, 0.7117], ["Si", 0.2946, 0.3737, 0.2757], ["O", 0.0717, 0.638, 0.3661], ["Si", 0.3929, 0.5839, 0.9555], ["Si", 0.6465, 0.1586, 0.2662], ["Ca", 0.4044, 0.1439, 0.2747], ["Ca", 0.2696, 0.0008, 0.5693], ["Si", 0.1682, 0.0197, 0.3325], ["Ca", 0.0156, 0.6092, 0.1755], ["Ca", 0.2402, 0.2786, 0.5938], ["Si", 0.8774, 0.8327, 0.1356], ["O", 0.9042, 0.2297, 0.1793], ["O", 0.067, 0.2379, 0.4397], ["O", 0.2751, 0.5785, 0.0174], ["O", 0.5502, 0.0396, 0.7509], ["Ca", 0.8714, 0.4687, 0.9269], ["O", 0.936, 0.4068, 0.3648], ["N", 0.698, 0.0105, 0.5736], ["Ca", 0.0332, 0.8158, 0.4393], ["Ca", 0.5256, 0.3555, 0.747], ["O", 0.1978, 0.4315, 0.7874], ["O", 0.65, 0.5033, 0.7312], ["O", 0.1225, 0.446, 0.4869], ["N", 0.3425, 0.1368, 0.6917], ["Ca", 0.0577, 0.5036, 0.6682], ["Ca", 0.9196, 0.0793, 0.2926], ["O", 0.1229, 0.223, 0.0106], ["Ca", 0.3312, 0.6275, 0.2172], ["Ca", 0.5173, 0.8522, 0.8431], ["N", 0.8025, 0.6465, 0.8891], ["O", 0.7618, 0.8575, 0.2092], ["O", 0.9099, 0.8998, 0.6397], ["O", 0.3596, 0.4243, 0.6431], ["Si", 0.8416, 0.9821, 0.5419], ["O", 0.5217, 0.5885, 0.54], ["Si", 0.8277, 0.9831, 0.9083], ["O", 0.408, 0.2825, 0.9984], ["Ca", 0.6099, 0.9831, 0.0778], ["Ca", 0.435, 0.4426, 0.465], ["N", 0.8558, 0.8639, 0.99], ["Si", 0.7823, 0.7409, 0.9811], ["Si", 0.0147, 0.3599, 0.4712], ["O", 0.746, 0.9401, 0.8002], ["O", 0.709, 0.258, 0.319], ["Ca", 0.3973, 0.1295, 0.8858], ["O", 0.65, 0.7782, 0.9838], ["Ca", 0.8586, 0.7169, 0.7049], ["Ca", 0.2542, 0.3853, 0.9819], ["O", 0.8849, 0.4982, 0.7308], ["Ca", 0.7037, 0.2254, 0.5123], ["N", 0.609, 0.8956, 0.3804], ["Ca", 0.9437, 0.1679, 0.0148], ["O", 0.5773, 0.716, 0.7124], ["O", 0.949, 0.4616, 0.1028], ["N", 0.4643, 0.0022, 0.5471], ["O", 0.6279, 0.5127, 0.2555], ["Si", 0.1978, 0.1765, 0.1223], ["O", 0.7292, 0.1541, 0.7495], ["O", 0.1875, 0.8877, 0.3035], ["Si", 0.5292, 0.4707, 0.1717], ["O", 0.2172, 0.915, 0.0857], ["O", 0.4157, 0.7085, 0.9055], ["O", 0.122, 0.0944, 0.2103], ["N", 0.4093, 0.4966, 0.8511], ["Si", 0.1649, 0.5424, 0.3923], ["O", 0.7584, 0.367, 0.6065], ["N", 0.757, 0.077, 0.9783], ["Ca", 0.0433, 0.3332, 0.2163], ["O", 0.5347, 0.2211, 0.6003], ["O", 0.9946, 0.3435, 0.6058], ["Ca", 0.6092, 0.6139, 0.8916], ["O", 0.2805, 0.0651, 0.3816], ["Si", 0.6797, 0.035, 0.7156], ["O", 0.1669, 0.7244, 0.1493], ["Si", 0.1698, 0.7325, 0.6756], ["O", 0.1855, 0.4751, 0.2725], ["Si", 0.5808, 0.9989, 0.4774], ["Si", 0.539, 0.269, 0.0381], ["N", 0.8447, 0.9149, 0.4187], ["O", 0.0469, 0.6907, 0.6386], ["N", 0.2423, 0.2853, 0.1874], ["N", 0.4364, 0.9511, 0.2075]]}, "run_times": ["r²SCAN and HSE06 on the channel's crystal in our DFT code (4 atoms): 11 s on 16 vCPUs (Intel Xeon).", "melt, quench and vibrations of the glass with PET-MAD, 6 runs (120 atoms): 1,123 to 2,894 s each on 4 vCPUs (AMD EPYC, Intel Xeon).", "r²SCAN relaxation of the glass in our DFT code, 6 runs (120 atoms): 176 to 477 s each on 16 vCPUs (Intel Xeon).", "levels of the glass in our DFT code, once with HSE06 and twice with dielectric-dependent PBE0, 6 runs (120 atoms): 323 to 515 s each on 16 vCPUs (Intel Xeon).", "melt and quench of the insulator on the channel with PET-MAD, 10 runs (300 atoms): 971 to 1,404 s each on 16 vCPUs (AMD EPYC, Intel Xeon).", "r²SCAN relaxation of the stack in our DFT code, 10 runs (390 atoms): 422 to 1,479 s each on 16 vCPUs (Intel Xeon)."]}